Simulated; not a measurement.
{"material": "amorphous SiO₂/largely crystalline HfO₂ with an oxide layer of 50% Po and 50% Ti", "family": "dipole layers between amorphous silica and largely crystalline hafnia", "design": {"dopant": "Po", "codopant": "Ti", "share": 50}, "added_cations_1e14_per_cm2": {"Po": 3.63, "Ti": 3.63}, "method": "Learned potentials made this structure. NEP89 quenched the two films, and PET-MAD relaxed them, and then, with every mass set to 25 u, melted the middle of the stack at 5000 K, held it at 3200 K for 4.5 ps, cooled it to 1400 K in 9 ps and then to 100 K, and relaxed it. r²SCAN at 500 eV (PAW, Γ point, dipole correction) then relaxed it for up to 12 steps, towards 0.12 eV/Å. Atoms tagged 0 stayed where the potentials put them, and those tagged 2 moved as one body. The undoped stacks' and crystalline oxides' values were calculated beforehand in the DFT code, with the same PAW files. A threshold shift is the vacuum step of a blank, which is the same stack with a layer of HfO₂, less this stack's.", "check_against_measurements": "This method missed its check: for six elements, differences between mean shifts were 0.32 V off, where 0.25 was allowed and predicting no change gives 0.44. That supports a large change's direction, and not its size. The other quantities are unchecked. No measured shift was compared for Po. Measured with Ti alone, in other stacks: about +0.25 V for 1 nm of its oxide (Maeng et al., Applied Physics Letters 96, 082905, 2010).", "limits": "There is no silicon channel, gate metal or fixed charge, and the layer was put at the interface by hand. The potentials have no explicit long-range electrostatics. PET-MAD's energies favour large dipoles more than r²SCAN's do, so it probably exaggerates differences between layers. The slab's free faces can set its gap. The melt's height is fixed by an assumed volume for each oxide, which the added thickness mostly repeats.", "note": "This is one small glass. Its step scatters from glass to glass by 0.6 to 1.2 V, depending on the layer, so only the mean of many is a prediction. A state's shares are as the DFT code divides it among the atoms, and another division would give other shares.", "zero_of_the_shifts": "The blank only adds HfO₂ to HfO₂, which should shift nothing, yet its vacuum step lies 0.26 ± 0.05 V from that of the stack with no layer, for an unknown cause. So the zero of these shifts is unsure by about that much, and those from the blank were mostly more negative than the measured ones.", "threshold_shift_of_all_cells_V": {"mean": -0.823, "standard_error": 0.069, "cells": 125, "mean_from_the_stack_with_no_layer": -0.55}, "r2SCAN": {"vacuum_step_hafnia_less_silica_eV": 0.179, "slab_gap_eV": 2.22, "highest_filled_state_shares": {"Si": 0.0, "O": 0.95, "Hf": 0.05, "Po": 0.0, "Ti": 0.0}, "lowest_empty_state_shares": {"Si": 0.01, "O": 0.41, "Hf": 0.02, "Po": 0.45, "Ti": 0.11}, "threshold_shift_V": -1.723, "largest_force_left_eV_per_angstrom": 0.077, "dopants": {"Po": {"effective_coordination_number": 3.26, "oxygen_bond_angstrom": 2.017, "share_of_its_oxygens_on_Si": 0.31, "share_of_its_oxygens_on_Hf": 0.46}, "Ti": {"effective_coordination_number": 4.52, "oxygen_bond_angstrom": 1.879, "share_of_its_oxygens_on_Si": 0.2, "share_of_its_oxygens_on_Hf": 0.65}}, "Si_O_Si_bridges": 42, "oxygens_on_one_Si": 12, "O_O_bonds": 0}, "structure_from_the_learned_potentials": {"cell_angstrom": [10.5, 10.5, 29.0], "elements": "Si O Si Si Si O O O O Si O O Si O O O O O Si O O Si O O Si Si O Si O Si O O O O Si O O Si O Si O O O Si Si O Si Si Si O Si O O O Si O O O O O O O O Si O O O O O Si O O Hf O Hf O O O O O O Hf O O O Hf Hf O Hf O O Hf Hf Hf O O Hf O Hf O O Hf Hf Hf O Hf O O O Hf O O Hf Hf Hf O O O O O O Hf O O Hf O O O O O O O O O O Hf O O Hf Hf O O O O Po O O O Po Ti O Po O O O O Po Ti O O O Ti O O O O O Ti", "tags": "000010011100010000011100110110011101101110000110110000111001101111001000221212122212212122222111211121122122221122122121122111222221111112111111111111111111111111111111", "positions_angstrom": [[8.664, 9.329, 6.098], [10.185, 8.838, 6.037], [7.684, 6.596, 5.951], [7.259, 2.282, 8.377], [7.69, 8.654, 11.511], [2.057, 10.131, 6.019], [5.978, 1.662, 7.583], [1.749, 6.483, 11.27], [3.64, 8.195, 12.016], [2.754, 2.372, 9.002], [9.453, 3.037, 5.104], [3.985, 9.291, 7.494], [4.941, 5.082, 6.124], [9.901, 10.049, 9.472], [10.035, 4.465, 7.353], [1.264, 8.725, 8.083], [8.048, 9.364, 7.618], [1.68, 3.224, 8.15], [7.469, 8.053, 8.417], [4.512, 0.067, 12.552], [3.496, 7.446, 9.47], [3.222, 0.944, 13.012], [6.226, 5.941, 5.608], [8.746, 0.332, 5.488], [5.27, 4.362, 9.044], [2.642, 7.751, 10.824], [8.416, 2.32, 7.262], [8.989, 0.542, 10.395], [4.157, 3.205, 9.193], [5.539, 1.998, 6.037], [4.389, 0.881, 5.767], [9.864, 5.593, 11.935], [10.256, 7.412, 9.824], [7.946, 1.477, 9.595], [3.386, 0.126, 6.808], [2.166, 2.199, 10.486], [0.444, 4.86, 9.787], [2.026, 5.938, 5.972], [8.038, 10.211, 11.388], [4.826, 9.262, 11.648], [6.762, 3.708, 8.942], [6.88, 1.986, 5.114], [7.811, 8.13, 5.35], [4.512, 8.522, 8.795], [0.859, 4.606, 8.267], [10.047, 1.339, 11.296], [0.314, 0.99, 12.689], [1.22, 8.806, 6.461], [0.233, 6.157, 10.723], [5.336, 5.224, 10.437], [9.922, 4.499, 5.724], [8.8, 5.603, 5.329], [1.813, 5.718, 7.572], [5.887, 7.891, 8.277], [5.362, 4.35, 16.94], [0.8, 2.476, 13.213], [6.187, 8.57, 12.109], [4.932, 5.23, 7.728], [3.539, 5.602, 5.506], [1.635, 8.993, 10.567], [1.818, 0.291, 12.499], [0.9, 5.006, 5.208], [4.816, 9.561, 10.054], [0.465, 8.85, 9.461], [7.744, 8.037, 10.004], [9.88, 0.286, 13.747], [4.967, 3.49, 5.813], [1.839, 7.519, 5.718], [6.242, 0.165, 17.973], [8.409, 1.913, 5.69], [7.998, 6.759, 7.565], [3.024, 1.074, 8.052], [6.33, 5.25, 22.37], [7.441, 3.5, 22.08], [1.913, 2.472, 15.374], [10.163, 10.497, 21.882], [3.784, 1.476, 19.654], [7.772, 1.751, 23.894], [0.323, 1.61, 15.927], [4.963, 1.747, 23.846], [10.162, 3.493, 21.878], [3.665, 10.497, 23.469], [0.918, 7.124, 18.257], [2.193, 10.496, 22.077], [7.443, 0.002, 22.08], [10.06, 0.035, 19.647], [1.078, 1.747, 22.359], [8.774, 5.484, 19.795], [1.08, 8.747, 22.361], [2.521, 8.748, 23.891], [2.52, 1.75, 23.885], [8.918, 3.497, 23.467], [1.08, 5.246, 22.36], [9.868, 3.662, 19.736], [1.647, 7.056, 14.422], [6.654, 6.906, 18.392], [6.33, 8.751, 22.368], [5.88, 5.126, 20.297], [9.964, 7.128, 19.727], [0.808, 1.809, 20.296], [4.914, 10.5, 21.886], [2.201, 5.326, 18.581], [0.329, 7.076, 16.214], [8.917, 10.499, 23.468], [7.774, 5.248, 23.896], [9.452, 0.142, 15.776], [10.215, 1.748, 23.838], [4.964, 5.248, 23.844], [2.192, 6.997, 22.078], [6.327, 1.75, 22.369], [9.104, 0.447, 17.824], [7.048, 5.558, 13.092], [3.666, 6.996, 23.47], [3.663, 3.497, 23.469], [2.076, 1.969, 18.722], [10.16, 6.996, 21.878], [4.964, 8.747, 23.841], [5.956, 8.715, 20.306], [2.521, 5.247, 23.89], [1.042, 8.725, 20.235], [6.264, 1.786, 20.115], [8.92, 6.997, 23.469], [7.774, 8.753, 23.895], [7.564, 1.542, 16.061], [4.87, 3.405, 19.699], [2.063, 5.554, 16.508], [4.912, 6.998, 21.885], [10.216, 5.245, 23.835], [4.912, 3.497, 21.886], [2.193, 3.499, 22.073], [10.216, 8.742, 23.837], [9.02, 8.837, 19.709], [3.823, 9.386, 18.745], [0.835, 5.344, 20.221], [0.765, 3.62, 18.295], [5.144, 10.483, 19.722], [3.933, 5.246, 12.875], [7.442, 7.001, 22.085], [7.629, 1.84, 18.324], [5.177, 6.922, 19.665], [9.232, 6.588, 17.438], [4.461, 4.311, 15.571], [5.711, 2.962, 17.8], [7.629, 9.467, 15.461], [6.148, 0.131, 15.924], [10.345, 8.921, 15.898], [9.581, 6.184, 14.788], [4.456, 5.092, 18.109], [2.057, 3.753, 12.109], [7.852, 5.616, 17.986], [2.944, 3.763, 19.607], [2.859, 8.609, 14.795], [8.664, 7.937, 12.556], [2.025, 4.245, 14.237], [4.216, 7.134, 15.015], [3.63, 2.495, 12.618], [5.619, 4.387, 12.318], [8.77, 6.269, 13.271], [1.319, 10.499, 18.448], [8.886, 1.778, 19.911], [2.914, 2.476, 16.992], [3.179, 5.529, 15.029], [8.397, 3.658, 18.219], [2.266, 8.408, 16.698], [6.77, 5.003, 16.572], [3.19, 6.988, 19.297], [3.094, 0.989, 14.625], [2.164, 8.725, 18.652]]}, "structure_after_r2SCAN": {"cell_angstrom": [10.5, 10.5, 29.0], "elements": "Si O Si Si Si O O O O Si O O Si O O O O O Si O O Si O O Si Si O Si O Si O O O O Si O O Si O Si O O O Si Si O Si Si Si O Si O O O Si O O O O O O O O Si O O O O O Si O O Hf O Hf O O O O O O Hf O O O Hf Hf O Hf O O Hf Hf Hf O O Hf O Hf O O Hf Hf Hf O Hf O O O Hf O O Hf Hf Hf O O O O O O Hf O O Hf O O O O O O O O O O Hf O O Hf Hf O O O O Po O O O Po Ti O Po O O O O Po Ti O O O Ti O O O O O Ti", "tags": "000010011100010000011100110110011101101110000110110000111001101111001000221212122212212122222111211121122122221122122121122111222221111112111111111111111111111111111111", "positions_angstrom": [[8.664, 9.329, 6.098], [10.185, 8.838, 6.037], [7.684, 6.596, 5.951], [7.259, 2.282, 8.377], [7.738, 8.651, 11.505], [2.057, 10.131, 6.019], [5.978, 1.662, 7.583], [1.8, 6.465, 11.265], [3.692, 8.181, 12.004], [2.758, 2.382, 9.011], [9.453, 3.037, 5.104], [3.985, 9.291, 7.494], [4.941, 5.082, 6.124], [9.932, 10.059, 9.494], [10.035, 4.465, 7.353], [1.264, 8.725, 8.083], [8.048, 9.364, 7.618], [1.68, 3.224, 8.15], [7.469, 8.053, 8.417], [4.574, 0.055, 12.526], [3.503, 7.441, 9.459], [3.3, 0.964, 12.973], [6.226, 5.941, 5.608], [8.746, 0.332, 5.488], [5.274, 4.362, 9.048], [2.674, 7.747, 10.831], [8.416, 2.32, 7.262], [9.016, 0.562, 10.41], [4.174, 3.196, 9.166], [5.539, 1.998, 6.037], [4.389, 0.881, 5.767], [9.944, 5.584, 11.976], [10.291, 7.417, 9.855], [7.965, 1.484, 9.593], [3.386, 0.126, 6.808], [2.171, 2.282, 10.495], [0.456, 4.869, 9.785], [2.026, 5.938, 5.972], [8.05, 10.217, 11.376], [4.877, 9.247, 11.635], [6.77, 3.712, 8.931], [6.88, 1.986, 5.114], [7.811, 8.13, 5.35], [4.512, 8.522, 8.795], [0.859, 4.606, 8.267], [10.061, 1.365, 11.321], [0.383, 1.044, 12.699], [1.22, 8.806, 6.461], [0.271, 6.152, 10.741], [5.346, 5.205, 10.452], [9.922, 4.499, 5.724], [8.8, 5.603, 5.329], [1.813, 5.718, 7.572], [5.887, 7.891, 8.277], [5.697, 4.421, 16.994], [0.871, 2.541, 13.2], [6.235, 8.547, 12.094], [4.932, 5.23, 7.728], [3.539, 5.602, 5.506], [1.671, 8.992, 10.573], [1.883, 0.355, 12.453], [0.9, 5.006, 5.208], [4.837, 9.558, 10.042], [0.489, 8.852, 9.479], [7.775, 8.035, 9.994], [9.994, 0.325, 13.779], [4.967, 3.49, 5.813], [1.839, 7.519, 5.718], [6.538, 0.261, 18.034], [8.409, 1.913, 5.69], [7.998, 6.759, 7.565], [3.024, 1.074, 8.052], [6.721, 5.314, 22.432], [7.833, 3.565, 22.141], [2.099, 2.462, 15.487], [10.554, 10.562, 21.944], [4.143, 1.567, 19.784], [8.164, 1.816, 23.955], [0.489, 1.624, 15.969], [5.355, 1.812, 23.907], [10.553, 3.558, 21.94], [4.057, 10.562, 23.53], [1.24, 7.187, 18.281], [2.585, 10.561, 22.138], [7.835, 0.067, 22.142], [10.408, 0.09, 19.712], [1.47, 1.812, 22.421], [9.157, 5.549, 19.85], [1.471, 8.812, 22.423], [2.913, 8.813, 23.953], [2.912, 1.814, 23.947], [9.309, 3.562, 23.528], [1.471, 5.311, 22.422], [10.258, 3.718, 19.792], [1.94, 7.087, 14.43], [7.031, 6.983, 18.46], [6.722, 8.816, 22.43], [6.254, 5.196, 20.327], [10.349, 7.18, 19.838], [1.168, 1.882, 20.346], [5.305, 10.565, 21.948], [2.563, 5.416, 18.625], [0.612, 7.126, 16.238], [9.308, 10.564, 23.53], [8.166, 5.313, 23.958], [9.634, 0.146, 15.842], [10.607, 1.813, 23.9], [5.356, 5.313, 23.906], [2.584, 7.062, 22.14], [6.719, 1.815, 22.431], [9.371, 0.456, 17.886], [7.151, 5.6, 13.051], [4.058, 7.061, 23.532], [4.055, 3.562, 23.531], [2.46, 2.025, 18.821], [10.552, 7.061, 21.94], [5.355, 8.812, 23.903], [6.304, 8.783, 20.353], [2.912, 5.312, 23.952], [1.431, 8.777, 20.288], [6.634, 1.85, 20.173], [9.311, 7.062, 23.531], [8.165, 8.818, 23.957], [7.832, 1.705, 16.125], [5.243, 3.472, 19.801], [2.371, 5.563, 16.527], [5.304, 7.062, 21.947], [10.607, 5.31, 23.897], [5.304, 3.562, 21.948], [2.584, 3.564, 22.135], [10.607, 8.807, 23.899], [9.399, 8.88, 19.785], [4.145, 9.496, 18.793], [1.226, 5.403, 20.265], [1.144, 3.66, 18.32], [5.474, 10.546, 19.81], [4.108, 5.255, 12.922], [7.833, 7.066, 22.147], [7.976, 1.913, 18.414], [5.537, 6.999, 19.725], [9.563, 6.563, 17.399], [4.79, 4.309, 15.611], [6.031, 3.046, 17.874], [7.736, 9.626, 15.479], [6.362, 0.38, 16.037], [10.589, 8.954, 15.936], [9.818, 6.288, 14.755], [4.786, 5.214, 18.11], [2.17, 3.771, 12.199], [8.187, 5.669, 18.056], [3.324, 3.842, 19.615], [3.202, 8.561, 14.84], [8.755, 7.959, 12.521], [2.284, 4.189, 14.295], [4.533, 7.096, 15.074], [3.744, 2.494, 12.534], [5.758, 4.407, 12.32], [8.885, 6.321, 13.319], [1.638, 10.564, 18.507], [9.257, 1.839, 19.97], [3.233, 2.314, 16.998], [3.488, 5.498, 15.07], [8.762, 3.715, 18.29], [2.59, 8.466, 16.707], [7.105, 5.064, 16.618], [3.542, 7.084, 19.33], [3.196, 1.008, 14.577], [2.5, 8.793, 18.701]]}, "run_times": ["melt and quench of 2 cells with the learned potential PET-MAD, 64 runs (168 atoms): 2,137 to 4,847 s each on 4 vCPUs (AMD EPYC, Intel Xeon).", "r²SCAN relaxation, 127 runs (168 atoms): 443 to 2,405 s each on 16 vCPUs (AMD EPYC, Intel Xeon).", "HSE06 single point, 4 runs (168 atoms): 873 to 1,854 s each on 16 vCPUs (AMD EPYC, Intel Xeon)."]}